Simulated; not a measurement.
{"material": "P6₃/mmc NiAs(10-10) on Fm-3m Ag(111)", "family": "joints between two conductors", "design": {"substrate": "Ag", "film": "NiAs", "fit": 1}, "method": "One abrupt interface between two stoichiometric slabs in vacuum, at 0 K, with the film strained to the substrate. Indices are on the axes of each space group's standard setting. Each crystal was relaxed beforehand in r²SCAN+rVV10 in VASP. The learned potential PET-MAD ranked its faces and endings, and with D3 chose the arrangement, and but for magnetic metals and some other magnets set the film's thinning and inner displacements and each slab's far face, which DFT holds as they are. r²SCAN+rVV10 in our DFT code (PAW, 480 eV, dipole correction) relaxed up to 6 Å on each side of the interface, and the same atoms of each slab alone, for up to three pairs of endings. The values are those of the pair with the highest work of separation less the cost of its two cuts, which is the potential's less what the bare slabs gain in DFT.", "check_against_measurements": {"summary": "The works were compared with published values for 30 pairs. The 6 pairs of solid elements, whose values rest on estimated surface energies, were 0.27 J/m² off (root mean square), but the 24 of a metal on a carbide, nitride or boride, mostly measured as liquid drops and then raised by 28% (the median by which the solid metals' calculated surface energies exceed their liquids' measured surface tensions), were 1.3 J/m² too high on average, and their differences hardly beat predicting none (1.15 against 1.26 J/m²). The work functions of 41 faces, nearly all of elements, were 0.31 eV off, and 0.11 eV too low on average. Works between other compounds, and the distance, are unchecked. About a fifth of the library was added after this comparison: most of its magnets, ordered alloys and semimetals, every crystal of over 24 atoms, and those with Pr, Nd or a noble gas.", "properties": {"work of separation": {"bar": "missed, with an error in a change of 1.18 J/m², against a bar of 0.45 and 1.44 for predicting no change", "least_change_taken_as_resolved": "1.45 J/m²"}, "contact potential": {"bar": "missed, with an error in a change of 0.41 eV, against a bar of 0.30 and 0.82 for predicting no change", "least_change_taken_as_resolved": "0.45 eV"}}}, "warnings": ["Nothing tests how far the two crystals would react in time, or whether this interface could be grown. Other faces, endings or oxygen contents can give very different values."], "substrate": {"formula": "Ag", "space_group": "Fm-3m", "lattice_lengths_A": [4.083, 4.083, 4.083], "face": "(111)", "cells_in_the_ending": 1, "outer_planes_before_relaxing": "Ag, Ag at 2.4 Å", "bare_work_function_eV": 4.54}, "film": {"formula": "NiAs", "space_group": "P6_3/mmc", "lattice_lengths_A": [3.593, 3.593, 4.999], "face": "(10-10)", "cells_in_the_ending": 1, "outer_planes_before_relaxing": "As, Ni₂ at 1.0 Å, As at 2.1 Å", "on_the_relaxed_bare_face": "each element's outermost atom lies at a depth of 0.0 Å for As and 1.1 Å for Ni", "note": "The lattice lengths are the unstrained crystal's, and the bare levels the strained film's.", "bare_work_function_eV": 5.03}, "fit": "4 cells of NiAs(10-10) on 10 of Ag(111), with [0001] along [1-21], in 72.2 Å² and 114 atoms; the film is strained by +0.4% and +0.0% in the plane and −0.1% along its normal", "values": {"work_of_separation_J_per_m2": 1.71, "shortest_distance_across_A": 2.56, "contact_potential_eV": 0.48}, "standard_errors": {}, "definitions": {"work_of_separation_J_per_m2": "The energy to part the interface into two relaxed slabs, with the film still strained.", "shortest_distance_across_A": "The shortest distance between an atom of the substrate and one of the film.", "contact_potential_eV": "The film's work function less the substrate's, on the bare faces that join."}, "search": ["the learned potential PET-MAD, with D3's dispersion, relaxed 32 placings, and has a work of separation of 1.74 J/m² for this one", "NiAs ends, before relaxing and in one cell of its face, in As, Ni₂ at 1.0 Å, As at 2.1 Å"], "other_endings": [], "bonding": "shortest distance across 2.56 Å (As–Ag, the film's atom first); contacts within 1.17 times their covalent radii and 0.7 Å of both atoms' shortest: As–Ag 13.9 per nm² at 2.56–2.72 Å, Ni–Ag 5.5 per nm² at 3.02–3.03 Å", "structure": {"cell_A": [[0.0, 5.0, 0.0], [-14.434, 0.0, 0.0], [0.0, 0.0, 35.84]], "symbols": "Ag Ag Ag Ag Ag Ag Ag Ag Ag Ag Ag Ag Ag Ag Ag Ag Ag Ag Ag Ag Ag Ag Ag Ag Ag Ag Ag Ag Ag Ag Ag Ag Ag Ag Ag Ag Ag Ag Ag Ag Ag Ag Ag Ag Ag Ag Ag Ag Ag Ag As Ni Ni As As Ni Ni As As Ni Ni As As Ni Ni As As Ni Ni As As Ni Ni As As Ni Ni As As Ni Ni As As Ni Ni As As Ni Ni As As Ni Ni As As Ni Ni As As Ni Ni As As Ni Ni As As Ni Ni As As Ni Ni As", "substrate_atoms": 50, "positions_from_the_learned_potential_A": [[-11.55, 1.67, 6.68], [-11.55, 5.0, 9.04], [-10.1, 0.83, 11.39], [-11.57, 1.68, 13.74], [-11.57, 0.04, 16.05], [-12.99, 4.17, 6.68], [-12.99, 2.5, 9.04], [-11.55, 3.33, 11.39], [-12.99, 4.17, 13.72], [-12.96, 2.47, 16.16], [-8.66, 1.67, 6.68], [-8.66, 5.0, 9.04], [-7.22, 0.83, 11.39], [-8.66, 1.65, 13.73], [-8.68, 0.02, 16.17], [-10.1, 4.17, 6.68], [-10.1, 2.5, 9.04], [-8.66, 3.33, 11.39], [-10.09, 4.17, 13.74], [-10.07, 2.45, 16.04], [-5.77, 1.67, 6.68], [-5.77, 5.0, 9.04], [-4.33, 0.83, 11.39], [-5.77, 1.65, 13.73], [-5.76, 0.02, 16.17], [-7.22, 4.17, 6.68], [-7.22, 2.5, 9.04], [-5.77, 3.33, 11.39], [-7.22, 4.17, 13.76], [-7.22, 2.43, 16.03], [-2.89, 1.67, 6.68], [-2.89, 5.0, 9.04], [-1.44, 0.83, 11.39], [-2.87, 1.68, 13.74], [-2.87, 0.05, 16.04], [-4.33, 4.17, 6.68], [-4.33, 2.5, 9.04], [-2.89, 3.33, 11.39], [-4.34, 4.17, 13.73], [-4.37, 2.45, 16.04], [-14.43, 1.67, 6.68], [-14.43, 5.0, 9.04], [-12.99, 0.83, 11.39], [-0.0, 1.69, 13.76], [-0.01, 0.06, 16.03], [-1.44, 4.17, 6.68], [-1.44, 2.5, 9.04], [0.0, 3.33, 11.39], [-1.45, 4.16, 13.72], [-1.48, 2.47, 16.17], [-9.0, 1.23, 29.16], [-10.81, 0.02, 28.11], [-10.8, 2.44, 28.11], [-12.61, 3.73, 27.33], [-10.81, 1.24, 26.12], [-12.61, 4.98, 25.16], [-12.61, 2.49, 25.16], [-10.81, 3.74, 24.14], [-9.0, 1.24, 23.1], [-10.77, 4.99, 22.08], [-10.84, 2.48, 22.08], [-12.61, 3.8, 21.1], [-10.81, 1.24, 19.98], [-9.02, 4.97, 19.14], [-8.98, 2.48, 19.01], [-10.81, 3.74, 18.14], [-12.61, 1.23, 29.16], [-14.42, 0.02, 28.11], [-14.41, 2.44, 28.11], [-1.79, 3.73, 27.33], [-14.41, 1.24, 26.12], [-1.79, 4.98, 25.16], [-1.78, 2.49, 25.16], [-14.41, 3.74, 24.14], [-12.61, 1.24, 23.1], [-14.41, 0.01, 22.1], [-14.42, 2.5, 22.06], [-1.78, 3.81, 21.1], [-14.42, 1.23, 19.98], [-12.64, 4.99, 19.02], [-12.59, 2.5, 19.13], [-14.42, 3.61, 18.13], [-1.78, 1.23, 29.16], [-3.59, 0.02, 28.11], [-3.59, 2.44, 28.11], [-5.39, 3.73, 27.33], [-3.59, 1.24, 26.12], [-5.39, 4.98, 25.16], [-5.39, 2.49, 25.16], [-3.59, 3.74, 24.14], [-1.78, 1.24, 23.1], [-3.62, 4.99, 22.08], [-3.55, 2.48, 22.08], [-5.39, 3.67, 21.1], [-3.59, 1.23, 19.98], [-1.75, 4.99, 19.01], [-1.81, 2.5, 19.14], [-3.59, 3.73, 18.14], [-5.39, 1.23, 29.16], [-7.2, 0.02, 28.11], [-7.2, 2.44, 28.11], [-9.0, 3.73, 27.33], [-7.2, 1.24, 26.12], [-9.0, 4.98, 25.16], [-9.0, 2.49, 25.16], [-7.2, 3.74, 24.14], [-5.39, 1.24, 23.1], [-7.2, 4.97, 22.06], [-7.2, 2.47, 22.11], [-9.0, 3.66, 21.1], [-7.2, 1.24, 19.99], [-5.37, 4.97, 19.13], [-5.42, 2.48, 19.02], [-7.2, 3.86, 18.14]], "relaxed_positions_A": [[-11.55, 1.67, 6.68], [-11.55, 5.0, 9.04], [-10.1, 0.83, 11.39], [-11.57, 1.67, 13.73], [-11.59, 0.04, 16.04], [-12.99, 4.17, 6.68], [-12.99, 2.5, 9.04], [-11.55, 3.33, 11.39], [-12.99, 4.17, 13.72], [-12.96, 2.47, 16.13], [-8.66, 1.67, 6.68], [-8.66, 5.0, 9.04], [-7.22, 0.83, 11.39], [-8.67, 1.64, 13.72], [-8.69, 0.0, 16.14], [-10.1, 4.17, 6.68], [-10.1, 2.5, 9.04], [-8.66, 3.33, 11.39], [-10.1, 4.16, 13.74], [-10.06, 2.43, 16.04], [-5.77, 1.67, 6.68], [-5.77, 5.0, 9.04], [-4.33, 0.83, 11.39], [-5.77, 1.64, 13.72], [-5.74, 0.01, 16.13], [-7.22, 4.17, 6.68], [-7.22, 2.5, 9.04], [-5.77, 3.33, 11.39], [-7.22, 4.15, 13.76], [-7.22, 2.41, 16.03], [-2.89, 1.67, 6.68], [-2.89, 5.0, 9.04], [-1.44, 0.83, 11.39], [-2.87, 1.68, 13.73], [-2.85, 0.05, 16.04], [-4.33, 4.17, 6.68], [-4.33, 2.5, 9.04], [-2.89, 3.33, 11.39], [-4.34, 4.16, 13.74], [-4.38, 2.44, 16.04], [-14.43, 1.67, 6.68], [-14.43, 5.0, 9.04], [-12.99, 0.83, 11.39], [-0.0, 1.69, 13.75], [-0.0, 0.07, 16.03], [-1.44, 4.17, 6.68], [-1.44, 2.5, 9.04], [0.0, 3.33, 11.39], [-1.44, 4.17, 13.72], [-1.48, 2.47, 16.14], [-9.0, 1.23, 29.18], [-10.81, 0.02, 28.13], [-10.81, 2.44, 28.14], [-12.61, 3.73, 27.35], [-10.81, 1.23, 26.14], [-12.61, 4.98, 25.18], [-12.61, 2.49, 25.18], [-10.81, 3.73, 24.16], [-9.0, 1.23, 23.12], [-10.78, 4.99, 22.1], [-10.84, 2.48, 22.1], [-12.61, 3.8, 21.1], [-10.81, 1.24, 19.99], [-9.03, 4.98, 19.15], [-8.96, 2.48, 19.03], [-10.81, 3.74, 18.13], [-12.61, 1.23, 29.18], [-14.42, 0.02, 28.13], [-14.41, 2.44, 28.14], [-1.79, 3.73, 27.35], [-14.41, 1.23, 26.14], [-1.79, 4.98, 25.18], [-1.78, 2.49, 25.18], [-14.41, 3.73, 24.16], [-12.61, 1.23, 23.12], [-14.41, -0.0, 22.13], [-14.42, 2.49, 22.08], [-1.78, 3.8, 21.1], [-14.41, 1.23, 19.99], [-12.66, 4.98, 19.04], [-12.58, 2.49, 19.14], [-14.42, 3.59, 18.12], [-1.79, 1.23, 29.18], [-3.59, 0.02, 28.13], [-3.59, 2.44, 28.14], [-5.4, 3.73, 27.35], [-3.59, 1.23, 26.14], [-5.39, 4.98, 25.18], [-5.39, 2.49, 25.18], [-3.59, 3.73, 24.16], [-1.78, 1.23, 23.12], [-3.62, 4.99, 22.1], [-3.56, 2.48, 22.1], [-5.39, 3.67, 21.1], [-3.59, 1.24, 19.99], [-1.74, 4.98, 19.03], [-1.82, 2.49, 19.14], [-3.59, 3.73, 18.13], [-5.39, 1.23, 29.18], [-7.2, 0.02, 28.13], [-7.2, 2.44, 28.14], [-9.0, 3.73, 27.35], [-7.2, 1.23, 26.14], [-9.0, 4.98, 25.18], [-9.0, 2.49, 25.18], [-7.2, 3.73, 24.16], [-5.39, 1.23, 23.12], [-7.2, 4.98, 22.08], [-7.2, 2.47, 22.13], [-9.0, 3.66, 21.1], [-7.2, 1.24, 19.99], [-5.36, 4.98, 19.14], [-5.44, 2.49, 19.03], [-7.2, 3.88, 18.13]], "largest_force_eV_per_A": 0.015}, "run_times": ["structure search with the learned potential PET-MAD and D3 (114 atoms): 140 s on 16 vCPUs (AMD EPYC).", "r²SCAN+rVV10 relaxation of a slab in our DFT code, 3 runs (50 to 114 atoms): 72 to 378 s each on 16 vCPUs (Intel Xeon).", "r²SCAN+rVV10 single point of a slab in our DFT code, 3 runs (50 to 114 atoms): 49 to 352 s each on 16 vCPUs (Intel Xeon)."]}